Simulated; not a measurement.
{"formula": "Sr6Sn2O", "space_group": "P2_1/c", "property": "Mössbauer parameters", "of": {"nucleus": "119Sn"}, "method": {"name": "r²SCAN", "program": "dft", "known_error": "In our tests its isomer shifts missed 27 measured ones by 0.12 mm/s on average, and its splittings were typically a quarter off, and too large for tin(II)."}, "notes": ["The parameters are for atoms at rest. Velocities are for the γ ray of 23.87 keV. The splitting has the sign of eQVzz, for the excited level's tabulated quadrupole moment Q of −132 mb (Stone, IAEA, INDC(NDS)-0833, 2021).", "The isomer shift is against CaSnO₃ or SnO₂, from the density at the nucleus by a straight line that is fitted to the measured shifts of 27 sites. How well it ranks similar crystals hasn't been tested.", "Spin–orbit coupling is left out, which can move the gradients at and beside Sn. In our tests it moved some heavy elements' by next to nothing, and Bi's in Bi₂Se₃ by over half.", "Where the asymmetry is near 1, the signs and Vzz's axis say little."], "caution": "The crystal's structure or ground state is in some doubt; see the notes after the results.", "values": {"sites": {"Sn": {"isomer_shift_mm_per_s": 1.81, "quadrupole_splitting_mm_per_s": 0.3, "Vzz_1e21_V_per_m2": -3.24, "asymmetry": 0.84, "Vzz_axis": "at 46° to its shortest bond (to Sr)"}}}, "structure": {"cell": {"a": 7.499, "b": 7.459, "c": 12.954, "beta": 125.36}, "sites": [["Sr", "4e", 0.1986, 0.2381, 0.4749], ["Sr", "4e", 0.2357, 0.7244, 0.4743], ["Sr", "4e", 0.2921, 0.0028, 0.2428], ["Sn", "4e", 0.2473, 0.0127, 0.7498], ["O", "2a", 0, 0, 0]], "relaxed_in": "r²SCAN", "starting_structure": "a calculated one from the Alexandria database"}, "ground_state": {"method": "r²SCAN", "program": "dft", "energy_above_hull_meV_per_atom": 69, "magnetic_order": "none"}, "notes_on_the_results": {"notes": ["By Löwdin's projections, Sn's valence shell holds 1.32 s and 3.30 p electrons, of which the p orbital along the axis of Vzz holds 1.12 electrons, and the two across it 1.09 each on average. These counts move charge from anions to cations, so they compare only between sites with like neighbours, and to about 0.03 electron. In our tests an imbalance of under 0.2 electron followed the gradient poorly. In a few test crystals an s electron was worth about +3.6 mm/s of shift, and a p electron −0.4.", "The remaining notes are on the crystal's structure and ground state.", "In r²SCAN, a gap as narrow as this crystal's is often half the real one, or less."]}, "run_times": {"this_property": ["r²SCAN single point with electric field gradients (18 atoms, 72 k-points): 16 s on 16 vCPUs (AMD EPYC).", "r²SCAN single point (18 atoms, 72 k-points): 23 s on 16 vCPUs (AMD EPYC).", "Together these used 10 vCPU-minutes."]}}